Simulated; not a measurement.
{"formula": "Ba3Al2ZrO8", "space_group": "P-3m1", "property": "electric field gradients and quadrupole couplings", "method": {"name": "r²SCAN", "program": "dft", "known_error": "In our tests on 74 crystals, 83 quadrupole couplings of various elements lay typically 10% from the measured ones, and within 25% four times in five, though small ones can be far off."}, "notes": ["The gradients are for atoms at rest. Vzz is the tensor's principal value of largest size. A coupling is the size of eQVzz/h, for the isotope's tabulated quadrupole moment Q (Stone, IAEA, INDC(NDS)-0833, 2021). A site's number counts its element's sites in the structure's order.", "The remaining notes are on the crystal's structure and ground state.", "The gap in r²SCAN is typically 20 to 30% too narrow, by our tests."], "structure": {"cell": {"a": 5.765, "c": 7.414}, "sites": [["Ba", "1a", 0, 0, 0], ["Ba", "2d", "1/3", "2/3", 0.3208], ["Al", "2d", "1/3", "2/3", 0.7669], ["Zr", "1b", 0, 0, 0.5], ["O", "2d", "1/3", "2/3", 0.9965], ["O", "6i", 0.1694, 0.8306, 0.6688]], "relaxed_in": "r²SCAN", "starting_structure": "a calculated one from the Alexandria database"}, "values": {"sites": {"Ba1": {"Vzz_1e21_V_per_m2": -6.64, "asymmetry": 0.0, "isotope": "137Ba", "quadrupole_coupling_size_MHz": 37.9, "highest_NQR_line_MHz": 18.9}, "Ba2": {"Vzz_1e21_V_per_m2": -6.35, "asymmetry": 0.0, "isotope": "137Ba", "quadrupole_coupling_size_MHz": 36.2, "highest_NQR_line_MHz": 18.1}, "Al": {"Vzz_1e21_V_per_m2": -3.07, "asymmetry": 0.0, "Vzz_axis": "along c (towards a neighbouring O)", "isotope": "27Al", "quadrupole_coupling_size_MHz": 10.9, "highest_NQR_line_MHz": 3.26}, "Zr": {"Vzz_1e21_V_per_m2": -2.12, "asymmetry": 0.0, "isotope": "91Zr", "quadrupole_coupling_size_MHz": 9.02, "highest_NQR_line_MHz": 2.71}, "O1": {"Vzz_1e21_V_per_m2": -0.5, "asymmetry": 0.0, "isotope": "17O", "quadrupole_coupling_size_MHz": 0.307, "highest_NQR_line_MHz": 0.092}, "O2": {"Vzz_1e21_V_per_m2": 1.5, "asymmetry": 0.15, "isotope": "17O", "quadrupole_coupling_size_MHz": 0.93, "highest_NQR_line_MHz": 0.278}}}, "ground_state": {"method": "r²SCAN", "program": "dft", "energy_above_hull_meV_per_atom": 48, "magnetic_order": "none"}, "notes_on_the_results": {"notes": ["By Löwdin's projections, Al's p orbital along the axis of Vzz holds 0.45 electrons, and the two across it 0.44 each on average. These counts move charge from anions to cations, so they compare only between sites with like neighbours, and to about 0.03 electron. In our tests an imbalance of under 0.2 electron followed the gradient poorly."]}, "run_times": {"this_property": ["r²SCAN single point with electric field gradients (14 atoms, 240 k-points): 11 s on 4 vCPUs (AMD EPYC).", "r²SCAN single point (14 atoms, 240 k-points): 13 s on 4 vCPUs (AMD EPYC).", "Together these used 96 vCPU-seconds."]}}